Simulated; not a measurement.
{"formula": "Rb3Tl3CaCl8", "space_group": "R-3m", "property": "band gap", "method": {"name": "HSE06, without phonons or spin–orbit coupling, but for the values that name the coupling", "program": "dft", "known_error": "In our tests on ten halides of Tl or Pb, HSE06 without spin–orbit coupling missed the measured gap by 0.3 eV on average, either way."}, "notes": ["The change that spin–orbit coupling makes to the gap is from HSE06 made self-consistent with it.", "In our tests on five halides of Tl or Pb, HSE06's gap with the coupling was 0.4 to 1.0 eV narrower than the measured one.", "Coordinates of k are in the reciprocal axes of the conventional cell."], "values": {"band_gap_eV": 4.8, "gap_type": "indirect", "valence_top_at": "zone-boundary point k = (0.5, 0, 0.5)", "conduction_bottom_at": "zone-boundary point k = (0, 0, 1.5)", "least_direct_gap_eV": 5.02, "least_direct_gap_at": "zone-boundary point k = (0, 0, 1.5)", "band_gap_with_spin_orbit_eV": 4.61, "least_direct_gap_with_spin_orbit_eV": 4.83}, "structure": {"cell": {"a": 8.989, "c": 22.517}, "sites": [["Rb", "9d", 0.5, 0, 0.5], ["Tl", "9e", 0.5, 0, 0], ["Ca", "3a", 0, 0, 0], ["Cl", "6c", 0, 0, 0.2513], ["Cl", "18h", 0.1442, 0.8558, 0.0706]], "relaxed_in": "r²SCAN+rVV10", "starting_structure": "a calculated one from the Alexandria database"}, "ground_state": {"method": "r²SCAN+rVV10", "program": "dft", "energy_above_hull_meV_per_atom": 42, "band_gap_eV": 4.17, "band_gap_with_spin_orbit_eV": 3.98, "magnetic_order": "none"}, "run_times": {"this_property": ["HSE06 single point with band energies (15 atoms, 16 k-points, bands at 2 k-points): 40 s on 16 vCPUs (Intel Xeon).", "HSE06 single point (15 atoms, 2×2×2 k-mesh): 16 s on 16 vCPUs (Intel Xeon).", "HSE06+SOC single point (15 atoms, 2×2×2 k-mesh): 79 s on 16 vCPUs (Intel Xeon).", "Together these used 36 vCPU-minutes."]}}